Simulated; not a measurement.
{"formula": "Cs2ReO2S2", "space_group": "C2/c", "property": "electric field gradients and quadrupole couplings", "method": {"name": "r²SCAN+rVV10", "program": "dft", "known_error": "In our tests on 74 crystals, none a known magnet or with a U, 83 quadrupole couplings lay typically 10% from the measured ones, but small ones can be far off, and in four salts with nearly degenerate d orbitals Fe's Mössbauer splittings were mostly 1.6 to 3 times too large."}, "notes": ["The gradients are for atoms at rest. Vzz is the tensor's principal value of largest size. A coupling is the size of eQVzz/h, for the isotope's tabulated quadrupole moment Q (Stone, IAEA, INDC(NDS)-0833, 2021). The gradients are calculated with harder PAW data than usual, which can change the gradients at elements other than Re by about a tenth.", "Spin–orbit coupling is left out, which can move the gradients at and beside Re. In our tests it moved some heavy elements' by next to nothing, and Bi's in Bi₂Se₃ by over half.", "The gradients are those of the magnetic state, whose order, uneven filling of the orbitals or slight distortion can give a site a gradient or an asymmetry that the structure's symmetry forbids. Where it makes a site's atoms differ, the largest is given. An NQR line leaves out the hyperfine field of that order, which would split it.", "The remaining notes are on the crystal's structure and ground state.", "r²SCAN+rVV10 can choose the wrong magnetic order, or give one to a crystal that really has none."], "caution": "The crystal's structure or ground state is in some doubt; see the notes after the results.", "values": {"sites": {"Cs": {"Vzz_1e21_V_per_m2": 3.75, "asymmetry": 0.73, "isotope": "133Cs", "quadrupole_coupling_size_MHz": 0.311, "highest_NQR_line_MHz": 0.063}, "Re": {"Vzz_1e21_V_per_m2": 17.3, "asymmetry": 0.44, "Vzz_axis": "along c", "isotope": "187Re", "quadrupole_coupling_size_MHz": 810, "highest_NQR_line_MHz": 235}, "O": {"Vzz_1e21_V_per_m2": -3.21, "asymmetry": 0.08, "isotope": "17O", "quadrupole_coupling_size_MHz": 1.99, "highest_NQR_line_MHz": 0.595}, "S": {"Vzz_1e21_V_per_m2": 8.46, "asymmetry": 0.61, "isotope": "33S", "quadrupole_coupling_size_MHz": 14.2, "highest_NQR_line_MHz": 7.53}}}, "structure": {"cell": {"a": 11.636, "b": 7.65, "c": 9.421, "beta": 115.37}, "sites": [["Cs", "8f", 0.1925, 0.0558, 0.3369], ["Re", "4e", 0, 0.5663, 0.25], ["O", "8f", 0.1455, 0.4555, 0.3213], ["S", "8f", 0.0064, 0.2548, 0.9383]], "relaxed_in": "r²SCAN+rVV10", "starting_structure": "a calculated one, made by putting other elements into a structure from the Materials Project or the Crystallography Open Database and relaxing it with the learned potential PET-OMat"}, "ground_state": {"method": "r²SCAN+rVV10", "program": "dft", "energy_above_hull_meV_per_atom": 47, "magnetic_order": "antiferromagnetic"}, "notes_on_the_results": {"notes": ["By Löwdin's projections, Re's d orbitals hold 5.09 electrons, and dxy + dx²−y² − (dxz + dyz)/2 − dz² is −0.28, with z along the axis of Vzz. These counts move charge from anions to cations, so they compare only between sites with like neighbours, and to about 0.03 electron. A positive imbalance makes Vzz more positive, but uneven p orbitals, which aren't counted, often outweigh it.", "The remaining notes are on the crystal's structure and ground state.", "Where a spin is spread over several atoms, as here, the gap in r²SCAN+rVV10 was typically about half of HSE06's in our tests."]}, "run_times": {"this_property": ["r²SCAN+rVV10 single point with electric field gradients (28 atoms, 60 k-points, spin-polarised, 800 eV cutoff): 5.6 min on 16 vCPUs (Intel Xeon).", "r²SCAN+rVV10 single point (28 atoms, 60 k-points, spin-polarised): 30 s on 16 vCPUs (AMD EPYC).", "Together these used 98 vCPU-minutes."]}}